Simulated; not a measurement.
{"formula": "C10H5Cl2NO2", "space_group": "P-1", "property": "band gap under pressure", "method": {"name": "r²SCAN+rVV10, from cells of slightly less and more volume with the shape and atoms relaxed, at 0 K", "program": "dft", "known_error": "In our tests of r²SCAN on nine mostly stiff crystals without moments, the gap's dE/d ln V was on average 1.0 eV from the measured one and its dE/dP 7 meV per GPa, though a soft crystal's error per GPa can be many times that."}, "notes": ["Its molecules, chains or layers are only weakly bound to one another, so the modulus, and any slope per GPa, is rough.", "The remaining notes are on the crystal's structure and ground state.", "In a crystal of molecules, the gap in r²SCAN+rVV10 was typically 35 to 45% narrower than by G₀W₀ in our tests."], "structure": {"cell": {"a": 7.344, "b": 8.371, "c": 8.632, "alpha": 103.41, "beta": 94.63, "gamma": 118.73}, "sites": [["C", "2i", 0.1308, 0.0838, 0.33], ["C", "2i", 0.1587, 0.4525, 0.7595], ["C", "2i", 0.2205, 0.645, 0.7823], ["C", "2i", 0.211, 0.291, 0.3495], ["C", "2i", 0.2153, 0.4123, 0.4972], ["C", "2i", 0.2821, 0.723, 0.6592], ["C", "2i", 0.2813, 0.6065, 0.5121], ["C", "2i", 0.2806, 0.3691, 0.2266], ["C", "2i", 0.346, 0.6774, 0.3807], ["C", "2i", 0.3485, 0.5614, 0.2411], ["H", "2i", 0.1046, 0.1407, 0.6453], ["H", "2i", 0.109, 0.389, 0.8561], ["H", "2i", 0.3309, 0.8708, 0.6736], ["H", "2i", 0.3911, 0.8238, 0.391], ["H", "2i", 0.3992, 0.6145, 0.14], ["O", "2i", 0.0702, 1.0105, 0.6607], ["O", "2i", 0.2419, 0.0136, 0.3093], ["N", "2i", 0.1581, 0.3415, 0.6235], ["Cl", "2i", 0.2229, 0.7794, 0.9677], ["Cl", "2i", 0.2736, 0.2275, 0.0425]], "relaxed_in": "r²SCAN+rVV10", "starting_structure": "a measured one from the Crystallography Open Database"}, "values": {"gap_slope_with_pressure_meV_per_GPa": -119, "gap_slope_with_log_volume_eV": 1.51, "least_direct_gap_slope_with_log_volume_eV": 1.51, "hydrostatic_bulk_modulus_GPa": 12.7}, "ground_state": {"method": "r²SCAN+rVV10", "program": "dft", "energy_above_hull_meV_per_atom": 262, "band_gap_eV": 2.96, "magnetic_order": "none"}, "notes_on_the_results": {"notes": ["With 2% less and more volume (steps of 0.02 in ln V), and the shape and atoms relaxed, the pressure changes by +0.28 and −0.23 GPa, which is a bulk modulus of 12.7 GPa. Each 1% of volume changes a by 0.30%, b by 0.20% and c by 0.20%, and the angles too.", "The r²SCAN+rVV10 gap changes by −31 meV when squeezed and by +30 meV when stretched, so dE/d ln V is 1.51 eV and dE/dP is −119.5 meV per GPa.", "The gap stays direct, so the least direct gap has nearly the same slope.", "The remaining notes are on the crystal's structure and ground state.", "Its volume ends 7% smaller than in the measured structure from which it began. The calculation leaves out thermal and zero-point expansion."]}, "run_times": {"this_property": ["r²SCAN+rVV10 relaxation in a fixed cell, 11 runs (40 atoms, 100 k-points): from 16 s (1 step) to 2.1 min (9 steps) on 16 vCPUs (Intel Xeon), summing to 12 min.", "r²SCAN+rVV10 single point with band energies, 3 runs (40 atoms, bands at 53 k-points): from 10 s (3×3×3 k-mesh) to 20 s (36 k-points) on 16 vCPUs (Intel Xeon), summing to 45 s.", "Together these used 3.5 vCPU-hours."]}}